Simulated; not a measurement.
{"formula": "La2Ag5Zn3", "space_group": "Ibam", "property": "Bader charges", "method": {"name": "r²SCAN, with Bader's analysis of the density", "program": "our DFT code", "known_error": "In our tests on over 100 crystals, our DFT code's and VASP's mean charges of an element differed by 0.01 e in the median, and by about 0.3 e at most, in perchlorates, where our DFT code's match a calculation with all the electrons."}, "notes": ["Sites are numbered by element in the order of the structure's list, and are given only where an element's atoms differ by 0.05 e or more.", "A Bader charge is not an oxidation state: in a salt it's usually smaller, and in an alloy it also counts how the atoms share the space.", "Our own script averages the atoms' charges, and gives any maximum of the density on a bond between two like atoms of a non-metal or metalloid to those atoms.", "Electrons between the atoms, as in an electride, count as an atom's unless the density has a maximum there."], "values": {"mean_charges_e": {"La": 1.51, "Ag": -0.57, "Zn": -0.06}, "charges_of_unlike_sites_e": {"Ag1": -0.55, "Ag2": -0.47, "Ag3": -0.68, "Zn1": 0.14, "Zn2": -0.15}, "mean_basin_volumes_Å3": {"La": 23.5, "Ag": 22.4, "Zn": 16.6}}, "structure": {"cell": {"a": 10.686, "b": 13.487, "c": 5.8}, "sites": [["La", "8j", 0.215, 0.1452, 0], ["Ag", "4a", 0, 0, 0.25], ["Ag", "8g", 0, 0.2994, 0.25], ["Ag", "8j", 0.1806, 0.4157, 0], ["Zn", "4b", 0.5, 0, 0.25], ["Zn", "8j", 0.0901, 0.8492, 0]], "relaxed_in": "r²SCAN", "starting_structure": "a calculated one from the Alexandria database"}, "ground_state": {"method": "r²SCAN", "program": "our DFT code", "energy_above_hull_meV_per_atom": 47, "magnetic_order": "none"}, "run_times": {"this_property": ["Our DFT code, r²SCAN single point with Bader charges (20 atoms, 288 k-points): 53 s on 16 vCPUs (Intel Xeon)."]}}